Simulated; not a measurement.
{"formula": "Ag2VO2(AsO4)", "space_group": "P-1", "property": "point defect", "of": {"defect": "Mo on V's site"}, "method": {"name": "DD-RSH-CAM supercell at one k-point, with the atoms held where r²SCAN left them after a search in PBEsol, and corrected for its size", "program": "Our DFT code for the hybrid's energies, with VASP 6.6.1 for the search and the defect's orbitals, our DFT code for the band gap and the permittivities, and pydefect 0.10.1 for the correction", "known_error": "Seventeen donors' levels were 0.19 eV from measured ones on average, but the six deeper than 0.1 eV were 0.4 off and the worst 1.7. Those checks against measurement, and any on this hybrid's levels in the notes, took its energies from VASP, and weren't repeated with our DFT code's, which are used here."}, "notes": ["Charges from +1 to −1 were calculated, in a supercell of 100 atoms whose images lie 9.8 Å apart. There, at one mean-value k-point, away from Γ, VASP relaxed ten defect structures with PBEsol, and then, with r²SCAN, the best at each charge that the defect held. A relaxation stops, often at its first step in the second functional, once it is predicted to gain under 4 meV more in the first or 8 meV in the second, and that gain is counted. One that runs out of steps may have up to 50 meV left. The size correction (after Kumagai and Oba) uses a static permittivity of 9 to 27 by axis.", "Only the nearest neighbours are listed, so longer bonds may be left out.", "The remaining notes are on the crystal's structure and ground state.", "r²SCAN puts Cu's and Ag's filled d levels too high, so such a compound's gap is typically 0.8 to 1.5 eV too narrow, and can close."], "caution": "Some of these results are doubtful; see the notes after them.", "values": {"host_band_gap_eV": 4.23, "stable_charges": [1, 0], "further_charges_may_be_stable": true, "transition_levels": [{"charges": "+1/0", "above_valence_band_eV": 1.81, "below_conduction_band_eV": 2.42}]}, "structure": {"cell": {"a": 6.424, "b": 6.376, "c": 7.098, "alpha": 92.69, "beta": 115.85, "gamma": 89.47}, "sites": [["Ag", "2i", 0.1098, 0.3851, 0.2106], ["Ag", "2i", 0.3136, 0.5956, 0.6514], ["V", "2i", 0.1196, 0.08, 0.7296], ["As", "2i", 0.3461, 0.8504, 0.1906], ["O", "2i", 0.0022, 0.7952, 0.4999], ["O", "2i", 0.1653, 0.9966, 0.2579], ["O", "2i", 0.2103, 0.2685, 0.9083], ["O", "2i", 0.2259, 0.8114, 0.926], ["O", "2i", 0.3963, 0.6191, 0.3075], ["O", "2i", 0.4075, 0.0053, 0.7201]], "relaxed_in": "r²SCAN", "starting_structure": "a calculated one from the Materials Project"}, "ground_state": {"method": "r²SCAN", "program": "our DFT code", "energy_above_hull_meV_per_atom": 1, "magnetic_order": "none"}, "notes_on_the_results": {"notes": ["VASP then ran DD-RSH-CAM on two of the defect's structures and on the perfect cell, with the atoms held. Those are the states that were stable in r²SCAN or might become so, with any other spin that lay lowest in PBEsol but that neither of the two could hold, and the hybrid hasn't tested any other charge. The valence-band top is the perfect cell's highest level, moved by r²SCAN's step from its k-point to the true top, and the gap of 4.2 eV is DD-RSH-CAM's by our DFT code. DD-RSH-CAM's share of exact exchange falls from 100% at short range to 21% at long range, which is the inverse of the crystal's electronic permittivity, and is half way between at 0.3 Å. Where a band edge is made of d levels whose shell isn't full, DD-RSH-CAM's gap can be far too wide: by 1 to 3 eV in the monoxides from MnO to NiO (Liu et al., 2020, J. Phys.: Condens. Matter 32, 015502). In our tests it is 0.7 eV too wide in TiO₂, whose shell is empty, and in LiCoO₂, whose cobalt has no moment, it is 6.5 eV where HSE06 gives 4.2. Our DFT code then ran each of VASP's DD-RSH-CAM supercells again, with its own PAW files, starting from VASP's spins, and sought no other spin. The hybrid's energies and forces, the potentials for its size corrections and the perfect cell's levels are all our DFT code's. VASP's runs give only the shapes and heights of the defect's orbitals, which decide whether a state counts, and the atoms' shares of the spin.", "As the Fermi level rises through the gap, the defect's charge goes from +1 to 0. (+1/0) lies 1.81 eV above the valence-band top and 2.42 eV below the conduction-band bottom. No negative state was found to be stable in the gap.", "Counting from the valence-band top, the study from r²SCAN's energies, in HSE06's gap of 2.9 eV, has (+1/0) at 1.97 eV. That puts (+1/0) 0.94 eV below HSE06's conduction-band bottom. That study's figures are by VASP.", "At a charge of +1, it has 4 O at 1.70 to 1.96 Å, where V had 4 O at 1.62 to 1.94 Å. At a charge of 0, with one unpaired electron and 82% of the atoms' spin on one V, it has 5 O at 1.74 to 2.01 Å, where V had 4 O at 1.62 to 1.94 Å.", "At a charge of 0, DD-RSH-CAM leaves a force of 2.1 eV/Å, net of any in the perfect cell, on an atom, so that state might gain up to some tenths of an eV by relaxing.", "Where Mo has a partly filled d or f shell, its levels are less sure, since its structures and spins come from semilocal functionals, and a hybrid too can misplace such a shell. At a charge of −1 the extra electrons spread widely from each of the search's usual starting structures that settled in PBEsol, whose conduction band lies too low. So four distorted starting structures were relaxed again at a k-point where that band lies 0.15 eV higher. None gave a settled structure with those electrons localised in the gap. A DX centre isn't ruled out.", "The remaining notes are on the crystal's structure and ground state.", "The crystal's relaxation moved far from the starting structure."]}, "run_times": {"this_property": ["Our DFT code, r²SCAN DFPT permittivity and Born charges with their ground state (20 atoms, 72 k-points, further k-points of its own for the field's response): 48 s on 16 vCPUs (AMD EPYC).", "Our DFT code, RPA@r²SCAN dielectric matrix at one q-point with its ground state (20 atoms, 4 k-points, 1,090 empty bands, 150 eV screening cutoff): 27 s on 16 vCPUs (AMD EPYC).", "Our DFT code, DD-RSH-CAM single point (20 atoms, 36 k-points): 1.7 min on 16 vCPUs (AMD EPYC).", "Our DFT code, DD-RSH-CAM's screened stand-in single point with band energies (20 atoms, 36 k-points, bands at 8 k-points): 4.8 min on 16 vCPUs (AMD EPYC).", "Our DFT code, r²SCAN single point (20 atoms, 36 k-points): 11 s on 4 vCPUs (AMD EPYC).", "Our DFT code, HSE06 single point with band energies (20 atoms, 36 k-points, bands at 8 k-points): 3.4 min on 16 vCPUs (AMD EPYC).", "Our DFT code, r²SCAN single point with band energies (20 atoms, 72 k-points, bands at 4 k-points): 10 s on 16 vCPUs (AMD EPYC).", "Our DFT code, r²SCAN DFPT Γ-point phonons, permittivity and Born charges with their ground state (20 atoms, 72 k-points, further k-points of its own for the field's response): 2.2 min on 16 vCPUs (AMD EPYC).", "Our DFT code, r²SCAN DFPT Γ-point phonons with their ground state (20 atoms, 240 k-points): 4.2 min on 16 vCPUs (AMD EPYC).", "pydefect, finite-size charge corrections, 11 runs: 2 to 4 s each on 4 vCPUs, summing to 33 s.", "Our DFT code, DD-RSH-CAM single point of a supercell, 3 runs (100 atoms, 1 k-point): from 7.8 min to 56 min (spin-polarised) on 4 vCPUs (Intel Xeon), summing to 80 min.", "Its runs, timed or not, include those on the perfect crystal, and the semilocal search for the defect's structures."]}}